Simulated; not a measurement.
{"formula": "Sc2Au3Zn", "space_group": "P-3m1", "property": "electric field gradients and quadrupole couplings", "method": {"name": "r²SCAN", "program": "dft", "known_error": "In our tests on 74 crystals, 83 quadrupole couplings of various elements lay typically 10% from the measured ones, and within 25% four times in five, though small ones can be far off."}, "notes": ["Spin–orbit coupling is left out, which can move the gradients at and beside Au. In our tests it moved some heavy elements' by next to nothing, and Bi's in Bi₂Se₃ by over half."], "caution": "Some of these results are doubtful; see the notes after them.", "structure": {"cell": {"a": 4.682, "c": 11.453}, "sites": [["Sc", "1a", 0, 0, 0], ["Sc", "1b", 0, 0, 0.5], ["Sc", "2d", "1/3", "2/3", 0.1821], ["Au", "2c", 0, 0, 0.2491], ["Au", "2d", "1/3", "2/3", 0.4265], ["Au", "2d", "1/3", "2/3", 0.9275], ["Zn", "2d", "1/3", "2/3", 0.6685]], "relaxed_in": "r²SCAN", "starting_structure": "a calculated one from the Alexandria database"}, "values": {"sites": null}, "ground_state": {"method": "r²SCAN", "program": "dft", "energy_above_hull_meV_per_atom": 64, "magnetic_order": "none"}, "notes_on_the_results": {"notes": ["The gradients are for atoms at rest. Vzz is the tensor's principal value of largest size, in 10²¹ V/m², and η its asymmetry. C_Q is the size of eQVzz/h, for ¹⁹⁷Au, which has spin 3/2 and Q = +547 mb (Stone, IAEA, INDC(NDS)-0833, 2021). A site's number counts its element's sites in the structure's order. None is given as a value, since a gradient at Au didn't settle.", "The gradient at Au1 didn't settle, since its Vzz of about +0.22 changes by 0.22 on a coarser mesh of k-points.", "At Au2, Vzz = −1.79 along c (along its bonds to Sc and Zn) and η = 0, so ¹⁹⁷Au has C_Q = 23.7 MHz and its NQR line at 11.9 MHz.", "The gradient at Au3 didn't settle, since its Vzz of about −0.27 changes by 0.07 on a coarser mesh of k-points.", "By Löwdin's projections, Au2's d orbitals hold 9.66 electrons, and dxy + dx²−y² − (dxz + dyz)/2 − dz² is 0.00, with z along the axis of Vzz. These counts move charge from anions to cations, so they compare only between sites with like neighbours, and to about 0.03 electron. A positive imbalance makes Vzz more positive, but uneven p orbitals, which aren't counted, often outweigh it.", "Vzz at other sites: Sc1 +0.81, Sc2 +1.33, Sc3 −0.61, Zn −0.36.", "At another element's site that isn't called unsure, a coarser mesh of k-points may change the gradient by up to a quarter, or by 0.04 × 10²¹ V/m² where it is small."]}, "run_times": {"this_property": ["r²SCAN single point with electric field gradients (12 atoms, 1,125 k-points, 800 eV cutoff): 19 s on 16 vCPUs (AMD EPYC).", "r²SCAN single point with electric field gradients (12 atoms, 540 k-points, 800 eV cutoff): 39 s on 4 vCPUs (AMD EPYC).", "r²SCAN single point (12 atoms, 540 k-points): 23 s on 4 vCPUs (AMD EPYC).", "Together these used 9.2 vCPU-minutes."]}}